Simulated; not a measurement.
{"defect": "a dangling bond on O, backed by one Si", "passivant": "Cl in place of the O", "place": "1.5 Å into the amorphous SiO₂ from interface 1, monolayer MoS₂ under amorphous SiO₂", "stack": "amorphous SiO₂ on monolayer MoS₂", "series": ["one dangling bond's passivants (at H177, a dangling bond on O, backed by one Si) in a stack of amorphous SiO₂ on monolayer MoS₂, by the passivant", "Cl in place of the O on the dangling bonds in a stack of amorphous SiO₂ on monolayer MoS₂"], "model": "The clean cell has 183 atoms and is 12.7 × 11.0 Å in the plane. It repeats 6 Å of monolayer MoS₂ and 16 Å of amorphous SiO₂, with no vacuum. The periodic stack alternates unstrained monolayer MoS₂ with amorphous SiO₂, whose outermost O atoms are 14 Å apart, across van der Waals gaps. The oxide's faces have 2.9 hydroxyl groups per nm². The oxide was melted and quenched alone, between flat walls, on the learned potential NEP89, and then annealed on the learned potential PET-MAD, while a restraint kept the film from polarising along the normal. This one was chosen from 8 that r²SCAN+rVV10 relaxed, by their energies, gaps, built-in fields and odd coordinations. r²SCAN+rVV10 aged it by keeping whichever of 84 local disturbances lowered it, and relaxed its atoms and its period. It is one model of many possible local structures.", "method": "Plane-wave PAW DFT in our DFT code, with waves that fade out about a cutoff of 510 eV and end at 561, the one k-point (¼, ¼, ¼) and 0.01 eV of Gaussian smearing. The meta-GGA r²SCAN and the screened hybrid HSE06 each relaxed all the atoms, at a fixed lattice. In this stack r²SCAN has rVV10 and HSE06 has D3(BJ), and the others have no dispersion. In the model that corrects for periodic images, the sheet has its bulk crystal's permittivities over one layer's spacing, and a further 0.6 Å of vacuum, with smoothed edges, parts it from the insulator on each side. That width was fitted to the far atoms' potentials in 58 charged states of such stacks with glasses, and in five with h-BN. The learned potential PET-MAD, which knows no charge, relaxed 10 starts of the bare defect and 11 with the passivant, and proposed their forms. Rough neutral single points, and then the relaxed states' orbitals, suggested which charges could be stable with the Fermi level between about -1.6 and 3.7 eV on HSE06's scale below. No charge past ±4 was tried, nor past ±2 in a cell that differs from the clean one only by an O atom or an added H. r²SCAN relaxed the likeliest forms, and any that were built by rule, with the charge 0 or −1 when bare and 0 with the passivant. For the bare neutral, HSE06 also had three starts with the O pushed 0.45 Å aside. HSE06 relaxed the lowest of them, and further starts. Each charge's lowest state was then solved again with a free spin and a search for lower electronic states. A charge counts only if it stays at the defect, and its periodic images are removed by this study's own solution of Komsa and Pasquarello's model for layered dielectrics. The single points are only of the charges that HSE06 holds. So small a cell can't show a shallow level. A layer's band edges are calculated apart, in the same functional on a k-mesh, and lined up by the potential at its inner atoms. They are the bulk material's, and lack a thin layer's confinement, though a monolayer's are those of the lone sheet. A crystal's have r²SCAN's shift from spin–orbit coupling, which nothing else has, and a glass's lie in the tails of its bands. No energy has vibrations or temperature.", "known_errors": "Against 10 measured activation energies of H₂'s reaction with dangling bonds and of the H's loss, with zero-point terms, HSE06 was 0.35 eV off on average (16% of their size). That missed our marks, but beat predicting no change between like cases. The others' mean misses were: HISS 0.36 eV (17%), r²SCAN 0.39 eV (18%). At the Si and Ge of a channel, its barriers counted from H₂ in the gas were on average 0.33 eV too low (21%), and its energies to free an H atom 0.48 eV too high (18%). Some of the measured barriers count from H₂ dissolved in the oxide, which could move that first error by 0.1 eV (6%) either way. Those are all in Si, SiGe, SiC or SiO₂, and no other material's, passivant's or step's energy was checked. r²SCAN's anharmonic X–H stretches were on average 2.6% from 12 measured ones, some of them on free surfaces. That failed our check, as it did no better between like cases than predicting no change. Against 10 measured levels of dangling bonds at Si and SiC under SiO₂, HSE06 was 0.58 eV off on average (28% of the gap). That failed our check, as it did no better between like cases than predicting no change. On Si its +1/0 levels were on average 0.31 eV too low (28%), and its 0/−1 levels 0.13 eV too high (12%). On SiC those of a C adatom over a second-layer C, which may not be the measured centre, were 2.01 eV too high (62%). Against 46 measured levels of main-group defects in bulk crystals, placed in the middle of such stacks' channels, HSE06 gave a value for 43, and was 0.13 eV off on average (7% of the gap). That missed our marks, but beat predicting no change between like cases. Against 24 measured levels of transition metals placed likewise, HSE06 was 0.18 eV off on average (13% of the gap). That passed our check. Against 9 measured levels in insulators, which are less surely assigned, HSE06 gave a value for 7, and was 0.54 eV off on average (8% of the insulator's calculated gap), mostly too low. That missed our marks, but beat predicting no change between like cases. Against 36 measured valence offsets at insulators, HSE06 was 0.73 eV off on average (36% of their size), mostly too low. That missed our marks, but beat predicting no change between like cases. HSE06's isotropic hyperfine couplings were a median of 22% from 9 measured ones. That missed our marks, but beat predicting no change between like cases. This stack's HSE06 barrier for holes from MoS₂ into amorphous SiO₂, as a mean over its interfaces, is 1.17 eV (30%) under one laboratory's measurement. A 4×4 k-mesh moved r²SCAN's formation energies of seven defects by up to 0.03 eV (about 1%) in a stack on Si that is 12 Å wide, and a Si vacancy's by 0.18 eV (about 5%) in one of 11 Å. The search for forms had one round unless the method says two, and it can miss a lower one, above all in a glass. After one round, a harder search put some charge over 0.1 eV lower in r²SCAN in 18 of 70 random defects, by 0.55 eV on average (19% of those formation energies) and up to 1.3. After two, a third round did so in 8 of 50 others, by 0.47 eV on average (23% of those formation energies) and up to 1.0. A state with fewer than two unpaired electrons had our DFT code's light search for lower electronic states, and its standard one lowered none of 180 such states. In 139 defects, VASP's r²SCAN levels on the same structures differed by 0.02 eV on average (0.8% of the first layer's HSE06 gap). In 73 cases drawn at random, a wider search from another seed found a passivated form over 0.1 eV lower in r²SCAN for 21, by up to 3.44 eV (74% of its binding energy). In 69 cases, VASP's r²SCAN binding energy on the same structures differed by 0.03 eV on average (0.5%).", "notes": ["Bare: None of the other charges that were tried gave HSE06 a deep level in that range. This cell can't show a shallow level.", "Bare: The defect may have further levels in its own layer's wider gap, since a charge whose orbital lies in the bands of monolayer MoS₂ can't be kept on it here.", "With the passivant: No other charge was run, as no form had an orbital at the defect that could take one in that range. This cell can't show a shallow level.", "With the passivant: The defect may have further levels in its own layer's wider gap, since a charge whose orbital lies in the bands of monolayer MoS₂ can't be kept on it here."], "conventions": "Edges, levels and orbitals count from each functional's own valence edge of monolayer MoS₂, where that layer comes nearest to the bare defect. A built-in field makes that edge vary with depth, which moves any energy that changes the charge. A binding energy is what it takes to remove the passivant, and a reaction energy is negative where passivation gives energy off. An energy at an edge or at mid-gap has the Fermi level there in monolayer MoS₂, and each defect in its lowest held charge. Atoms keep their numbers in the clean stack, added ones follow those, and z runs across the layers. Each near atom is at its periodic image nearest the defect, so a bond may cross the cell's edge. An IAO charge is an atom's charge in our DFT code's intrinsic atomic orbitals.", "band_edges_eV": {"HSE06": {"monolayer MoS₂": {"valence": 0.0, "conduction": 2.12}, "amorphous SiO₂": {"valence": -2.71, "conduction": 4.76}}, "HISS": {"monolayer MoS₂": {"valence": 0.0, "conduction": 2.14}, "amorphous SiO₂": {"valence": -3.34, "conduction": 5.21}}, "TASK": {"monolayer MoS₂": {"valence": 0.0, "conduction": 1.76}, "amorphous SiO₂": {"valence": -2.32, "conduction": 6.17}}, "r²SCAN": {"monolayer MoS₂": {"valence": 0.0, "conduction": 1.73}, "amorphous SiO₂": {"valence": -2.07, "conduction": 4.17}}}, "reaction_energy_at_mid-gap_eV": {"exchanging atoms with Cl₂ molecules and O₂ molecules": {"HSE06": -0.31, "HISS": -0.24, "r²SCAN": -0.09}}, "effect on the gap of monolayer MoS₂": {"bare, it has the charge −1 across the gap, as a fixed charge or an ionised acceptor; with the passivant, it is neutral across the gap": ["HSE06", "HISS", "r²SCAN"]}, "lowest_held_charges_as_the_Fermi_level_rises_through_that_gap": {"bare": {"HSE06": ["−1"], "HISS": ["−1"], "TASK": ["−1"], "r²SCAN": ["−1"]}, "passivated": {"HSE06": ["0"], "HISS": ["0"], "r²SCAN": ["0"]}}, "charge_transition_levels_eV": {"bare": "No deep level was found.", "passivated": "No deep level was found."}, "agreement_of_the_functionals": {"all_give_the_reaction_with_the_elements_one_sign": true, "all_give_one_effect_on_the_gap": true}, "bare_at_mid-gap_in_HSE06": [{"charge": "−1", "net_spin_moment_mu_B": 0, "atoms": [{"atom": "O93", "bonds_angstrom": {"H179": 1.381, "Si60": 1.55}, "bond_angles_degrees": [133.5], "iao_charge": -0.98, "iao_charge_in_the_clean_stack": -0.85}], "new_bonds_angstrom": {"O93–H179": 1.38}, "largest_move_of_a_host_atom_angstrom": {"within 5 Å": 0.31, "beyond": 0.3}, "localised_orbitals": [{"eV": -0.39, "spin": "both", "filling": 1.0, "share_on_the_near_atoms": 0.44, "largest_shares": {"O93": 0.28, "O95": 0.04}}, {"eV": -0.35, "spin": "both", "filling": 1.0, "share_on_the_near_atoms": 0.81, "largest_shares": {"O93": 0.6}}], "included_correction_for_periodic_images_eV": 0.19}], "passivated_in_HSE06": [{"charge": "0", "net_spin_moment_mu_B": 0, "atoms": [{"atom": "Cl184", "bonds_angstrom": {"Si60": 2.045}, "iao_charge": -0.3}], "new_bonds_angstrom": {"Si60–Cl184": 2.04}, "largest_move_of_a_host_atom_angstrom": {"within 5 Å": 0.4, "beyond": 0.27}, "included_correction_for_periodic_images_eV": 0.0, "near_atoms_angstrom": {"Cl184": [0.0, 0.0, 0.0], "Si60": [-0.62, -1.65, 1.04], "H179": [-1.22, 1.92, 0.06], "O156": [0.45, -1.84, 2.22], "O124": [-0.54, -2.92, 0.05], "O152": [-2.14, -1.47, 1.54], "O95": [-1.91, 2.59, 0.1], "S15": [0.29, 1.63, -3.09], "S43": [-1.3, -1.14, -3.09], "O126": [-3.42, 0.78, 1.42], "S13": [1.88, -1.14, -3.08], "O128": [2.81, -0.85, 2.82], "Si87": [-3.15, 2.34, 1.1], "Si83": [-3.42, -0.66, 2.12], "Si56": [1.76, -2.04, 3.14], "Si75": [0.21, -4.32, 0.38], "O149": [1.83, -4.1, 0.32]}}], "run_times": ["r²SCAN relaxation in our DFT code, 5 runs (182 to 183 atoms): 63 to 586 s each on 16 vCPUs (AMD EPYC, Intel Xeon).", "search of the defect's forms with the learned potential PET-MAD, 2 runs (182 atoms): 159 to 161 s each on 16 vCPUs (AMD EPYC, Intel Xeon).", "r²SCAN single point with a search for lower states in our DFT code, 2 runs (182 to 183 atoms): 199 to 253 s each on 16 vCPUs (AMD EPYC).", "r²SCAN rough single points on the proposed forms in our DFT code, 2 runs (182 atoms): 70 to 71 s each on 16 vCPUs (Intel Xeon, Intel Xeon 6975P-C).", "HSE06 relaxation in our DFT code, 4 runs (182 to 183 atoms): 396 to 2,466 s each on 16 vCPUs (AMD EPYC).", "HSE06 single point with a search for lower states in our DFT code (183 atoms): 909 s on 16 vCPUs (AMD EPYC).", "HSE06 single point with a search for lower states in our DFT code (182 atoms): 33 s on one H200.", "HSE06 relaxation in our DFT code, 4 runs (182 atoms): 14 to 126 s each on one H100.", "HISS single point with a search for lower states in our DFT code (182 atoms): 55 s on one H200.", "HISS single point with a search for lower states in our DFT code (183 atoms): 1,029 s on 16 vCPUs (AMD EPYC).", "TASK single point with a search for lower states in our DFT code, 2 runs (182 to 183 atoms): 193 to 486 s each on 16 vCPUs (AMD EPYC, Intel Xeon).", "r²SCAN relaxation in our DFT code, 3 runs (182 to 183 atoms): 14 to 16 s each on one H100.", "r²SCAN single point with a search for lower states in our DFT code (182 atoms): 19 s on one H100.", "HSE06 single point with a search for lower states in our DFT code (182 atoms): 38 s on one H100.", "HISS single point with a search for lower states in our DFT code (182 atoms): 57 s on one H100."]}